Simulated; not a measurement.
{"kind": "a ferroelectric domain wall's energy and its barrier to moving", "material": "Hf₀.₅Zr₀.₅O₂ (ordered, in planes that alternate along c)", "phase": "the polar orthorhombic phase (Pca2₁), with its long axis a, its polar and spacer layers of oxygen stacked along b, and its polar axis c. Its non-polar parent is taken as the cubic fluorite", "condition": "a bulk crystal strained across its polar axis, by −2% in both directions, with c relaxed, as in a film", "wall": "180° wall on (010), with the tetragonal pattern reversed and the polar layers in register, which is locally Pbca", "domains": "B is A under the operation (a,b,−c) about a cation's site of the cubic fluorite. The tetragonal pattern is the oxygen columns' alternating shift along a.", "route": "As the wall moves, the threefold oxygens pass through the cations' plane, into the next tetrahedron along c. A layer that is half switched shears towards the monoclinic phase, and isn't counted as a form of this wall.", "method": "Plane-wave PAW DFT at 0 K, with no applied field and no zero-point energy, in our DFT code, whose builds are named with the runs below. The main method is r²SCAN+rVV10, on whose forces the structures were relaxed. The periodic cell has 132 sites and two walls, and is 54 Å long. Its first two vectors are the single domain's, and its third was free, under that domain's own stress, so that the energies are enthalpies. The two domains were joined at a plane and relaxed, from 1 start. The learned potential PET-MAD then relaxed 15 shaken or shifted copies of one wall, and found no other low form that passed our tests, which bar a sheared one. The step is a climbing elastic band of 9 images, on which one wall moves by 4.94 Å to its next like place, everywhere at once. PET-MAD relaxed 4 starting paths, and DFT 1 of them, with steps that the potential proposed. The barrier counts from the wall's own form, and a band can pass a monoclinic layer that lies lower than its images show. For those starts and steps, a rough term for long-range electric fields was added to the potential. All that was done again in r²SCAN and PBEsol, each from its own relaxed crystal. The values in LDA and HSE06 are single points on the main method's structures, stretched to each one's own lattice, which tend to agree better than separate relaxations would. Our DFT code's energies are on a 4×4×1 k-mesh through Γ, where the relaxations had it shifted, at a cutoff of 540 eV (510 in HSE06). Its search for lower electronic states was on for each of those points, which were closed shells, without spin. A real wall moves far more easily, by small nuclei and with the help of heat.", "numerical_checks": "In a few early wurtzites and PbTiO₃, VASP's wall energies and barriers on the same structures lay within 3% of these. In 19 walls a search three times as wide changed no energy by over 0.1%, and lowered no barrier by over 3.4 mJ/m² (7%). In short cells of 17 wurtzites and PbTiO₃ the RPA's wall energies lay 3 to 14% over r²SCAN's, and its barriers within 9%. In AgI, CuI and CuBr its energies were 25 to 290% higher, and its barriers up to 41%. In nine fluorites its energies lay within 3%, but for the Pbca wall's, which were about 10 mJ/m² (35 to 71%) lower, and its barriers were up to 54% higher. In longer cells GaN's values moved by under 1%, and the energy and barrier of PbTiO₃'s 90° wall by 1.5 and 11%.", "series": ["The 180° wall on (010), with the tetragonal pattern reversed and the polar layers in register, which is locally Pbca, moving so that the threefold oxygens pass through the cations' plane, into the next tetrahedron along c, in bulk Hf₀.₅Zr₀.₅O₂ (ordered, in planes that alternate along c) that is strained across its polar axis, changing the biaxial strain"], "lab_check": "No measured wall energy, barrier or binding energy was found for HfO₂ or ZrO₂, so these values are unchecked. Of the first twelve 180° walls calculated in Hf₀.₅Zr₀.₅O₂, the main method's lowest is the one that is locally Pbca, which is the one that has been imaged (PMC8814215). That is a weak test, since earlier calculations agree. A preprint's line scans find more La at two of HfO₂'s walls than in the domains (arXiv:2603.15041), and our mark, set beforehand, was that La paired with a vacancy binds by over 0.05 eV at more than half of the walls. It does so at four of the six that were calculated, one of them by only 0.07 eV, and the other two give no binding, since the vacancy hops. That too is weak, as it tests only a sign, and our rule for telling a hop was settled after those runs.", "doubts": ["Some of these results are doubtful; see the notes after them."], "wall_energy_mJ_per_m2": {"r²SCAN+rVV10": -69.7, "r²SCAN": -60.6, "PBEsol": -59.7, "LDA": -64.9, "HSE06": -54.0}, "barrier_to_one_step_mJ_per_m2": {"r²SCAN+rVV10": 183.7, "r²SCAN": 188.2, "PBEsol": 185.0, "LDA": 202.9, "HSE06": 212.5}, "agreement": "The methods agree on the sign of the wall's energy, and span 23% of the largest value. The methods agree on the sign of the barrier, and span 14% of the largest value.", "frame": "The wall lies in the xy plane, with the domain A above it and B below, and a step moves it upwards, so that B grows. From the non-polar parent, A's cations are shifted against its anions towards +x, and B's towards −x, and at a 90° wall both towards +z as well. A row is a line of atoms along x.", "in_r²SCAN+rVV10": {"single_domain": {"lattice_Å": {"a": 5.146, "b": 4.938, "c": 5.132}, "tensile_stress_GPa": {"a": -10.6, "b": -10.0, "c": 0.0}, "change_of_polarisation_as_the_wall_passes_by_Berry_phases_µC_per_cm2": 131.5}, "expansion_across_the_wall_pm": -4, "offset_of_A's_cation_lattice_from_B's_along_x_and_y_pm": [-8, 0], "rows_across_the_wall": {"columns": "element, height above the wall (Å), shift along x (Å) from the middle of its four cations in the cubic parent", "rows": ["O -7.4 0.606", "O -7.4 0.608", "O -4.9 0.000", "O -4.9 -0.001", "O -2.5 0.628", "O -2.5 0.639", "O 0.0 0.015", "O 0.0 -0.015", "O 2.5 -0.639", "O 2.5 -0.628", "O 4.9 0.001", "O 4.9 0.000", "O 7.4 -0.608", "O 7.4 -0.606"]}, "bonds_and_charges": {"about": "An ion's neighbours are the counter-ions within 1.27 times the mean of its three shortest bonds.", "in_a_domain": {"O": {"least_and_most_Bader_charge": [-1.36, -1.34]}, "Hf": {"ions_by_number_of_neighbours": {"7": 2}, "shortest_mean_longest_bond_Å": [2.012, 2.126, 2.204], "least_and_most_Bader_charge": [2.72, 2.72]}, "Zr": {"ions_by_number_of_neighbours": {"7": 2}, "shortest_mean_longest_bond_Å": [2.013, 2.142, 2.218], "least_and_most_Bader_charge": [2.69, 2.69]}}, "within_2.9_Å_of_the_wall": {"O": {"least_and_most_Bader_charge": [-1.36, -1.34]}, "Hf": {"ions_by_number_of_neighbours": {"7": 2}, "shortest_mean_longest_bond_Å": [2.012, 2.125, 2.195], "least_and_most_Bader_charge": [2.72, 2.72]}, "Zr": {"ions_by_number_of_neighbours": {"7": 2}, "shortest_mean_longest_bond_Å": [2.014, 2.14, 2.211], "least_and_most_Bader_charge": [2.69, 2.69]}}, "the_same_at_the_top_of_the_step": {"Hf": {"ions_by_number_of_neighbours": {"6": 1, "7": 2}, "shortest_mean_longest_bond_Å": [1.985, 2.114, 2.203], "least_and_most_Bader_charge": [2.71, 2.72]}, "Zr": {"ions_by_number_of_neighbours": {"6": 1, "7": 2}, "shortest_mean_longest_bond_Å": [1.986, 2.129, 2.22], "least_and_most_Bader_charge": [2.67, 2.69]}, "O": {"least_and_most_Bader_charge": [-1.36, -1.33]}}}, "step": {"wall's_area_in_the_cell_Å2": 26.4, "images'_energies_meV": [0, 12, 37, 174, 302, 11, 303, 154, 28, 11, 0], "share_of_the_step's_dipole_by_formal_charges": [0.0, 0.02, 0.03, 0.13, 0.27, 0.5, 0.73, 0.89, 0.98, 0.99, 1.0], "furthest_move": "O, by 1.20 Å", "order": "The cell's 2 moving rows go partly out of step."}}, "in_r²SCAN": {"lattice_Å": {"a": 5.16, "b": 4.95, "c": 5.144}, "tensile_stress_GPa": {"a": -10.2, "b": -9.9, "c": 0.0}, "change_of_polarisation_as_the_wall_passes_by_Berry_phases_µC_per_cm2": 133.3}, "in_PBEsol": {"lattice_Å": {"a": 5.137, "b": 4.933, "c": 5.126}, "tensile_stress_GPa": {"a": -10.1, "b": -9.5, "c": 0.0}, "change_of_polarisation_as_the_wall_passes_by_Berry_phases_µC_per_cm2": 131.6}, "band_edges": {"about": "On the k-mesh, with the potentials lined up in the middles of the domains.", "r²SCAN+rVV10": {"gap_of_a_single_domain_eV": 4.523, "gap_of_the_cell_with_walls_eV": 4.505, "shifts_of_its_valence_and_conduction_edges_eV": [-0.01, -0.03]}, "HSE06": {"gap_of_a_single_domain_eV": 5.645, "gap_of_the_cell_with_walls_eV": 5.626, "shifts_of_its_valence_and_conduction_edges_eV": [-0.01, -0.03]}}, "structure_in_r²SCAN+rVV10": {"about": "The atoms within 5.5 Å of the plane where the domains were joined, in Å.", "cell": [[5.132, 0.0, 0.0], [0.0, 5.146, 0.0], [-0.001, -0.001, 54.247]], "atoms": ["O 1.318 1.335 -4.697", "O 3.900 1.232 -4.700", "O 1.317 3.911 -5.151", "O 3.899 3.803 -5.147", "Hf 0.045 2.744 -3.790", "Zr 2.610 -0.171 -3.783", "O -0.612 1.913 -2.073", "O 1.944 0.615 -2.046", "O -0.598 4.484 -2.843", "O 1.953 3.192 -2.866", "Hf 0.032 0.176 -1.125", "Zr 2.597 2.398 -1.132", "O 1.292 1.349 0.237", "O 3.875 1.224 0.239", "O 1.261 3.797 -0.242", "O 3.844 3.922 -0.240", "Hf -0.028 2.749 1.123", "Zr 2.539 -0.175 1.129", "O 0.603 1.911 2.840", "O 3.183 0.619 2.863", "O 0.617 4.486 2.070", "O 3.192 3.188 2.043", "Hf -0.040 0.171 3.788", "Zr 2.526 2.401 3.780", "O 1.238 1.229 5.144", "O 3.820 1.337 5.148", "O 1.237 3.805 4.697", "O 3.819 3.908 4.694"]}, "notes_on_the_results": {"doubts": ["In r²SCAN: The band passes a form that lies at least 25 meV below both its ends (7% of its height), which the values leave out."]}, "run_times": ["r²SCAN+rVV10 relaxation of the unit cell in our DFT code, with starts or steps proposed by the learned potential PET-MAD, and its Berry phases, 2 runs (12 atoms): 55 to 97 s each on 8 vCPUs (AMD EPYC).", "r²SCAN+rVV10 relaxations and elastic bands of a clean wall in our DFT code, with starts or steps proposed by the learned potential PET-MAD and a rough term for long-range fields (132 atoms): 4,291 s on 16 vCPUs (AMD EPYC).", "r²SCAN+rVV10 single points in our DFT code, with a search for lower electronic states (132 atoms): 1,566 s on 16 vCPUs (AMD EPYC).", "LDA relaxation of the unit cell in our DFT code, with starts or steps proposed by the learned potential PET-MAD, and its Berry phases, 2 runs (12 atoms): 55 to 111 s each on 8 vCPUs (AMD EPYC).", "LDA single points in our DFT code, with a search for lower electronic states (132 atoms): 251 s on 16 vCPUs (AMD EPYC).", "HSE06 relaxation of the unit cell in our DFT code, with starts or steps proposed by the learned potential PET-MAD, 2 runs (12 atoms): 60 to 75 s each on 8 vCPUs (AMD EPYC).", "HSE06 single points in our DFT code, with a search for lower electronic states (132 atoms): 130 s on one H200.", "r²SCAN relaxation of the unit cell in our DFT code, with starts or steps proposed by the learned potential PET-MAD, and its Berry phases, 2 runs (12 atoms): 61 to 68 s each on 8 vCPUs (AMD EPYC).", "r²SCAN relaxations and elastic bands of a clean wall in our DFT code, with starts or steps proposed by the learned potential PET-MAD and a rough term for long-range fields (132 atoms): 4,539 s on 16 vCPUs (Intel Xeon).", "r²SCAN single points in our DFT code, with a search for lower electronic states (132 atoms): 1,004 s on 16 vCPUs (AMD EPYC).", "PBEsol relaxation of the unit cell in our DFT code, with starts or steps proposed by the learned potential PET-MAD, and its Berry phases, 2 runs (12 atoms): 62 to 100 s each on 8 vCPUs (AMD EPYC).", "PBEsol relaxations and elastic bands of a clean wall in our DFT code, with starts or steps proposed by the learned potential PET-MAD and a rough term for long-range fields (132 atoms): 4,121 s on 16 vCPUs (Intel Xeon).", "PBEsol single points in our DFT code, with a search for lower electronic states (132 atoms): 294 s on 16 vCPUs (AMD EPYC)."]}